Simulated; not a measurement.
{"title": "The residual resistivity of Al2Y (C15) with vacancies on sites of Y, 5.9 for each 100 of all its sites, which is 18% of its Y sites", "composition, at.%": {"Y": 29.2, "Al": 70.8}, "the perfect crystal": "Al2Y (C15), Fd-3m (227)", "series": ["The residual resistivity of Al2Y (C15) with vacancies on sites of Y", "The residual resistivity of Al2Y (C15) with defects, about 6 for each 100 of all the crystal's sites", "The residual resistivity of aluminides with vacancies on sites of the other element, about 6 for each 100 of all the crystal's sites"], "method": "The Kubo–Greenwood formula, summed by our own script on the levels and velocities of plane-wave PAW DFT in VASP 6.6.1, in r²SCAN, PBEsol and LDA, all on structures that PBEsol relaxed at 400 eV on 2×2×2 k-points. Each method has one self-consistent run on each cell, on 8 other inequivalent k-points, at 400 eV, with a Gaussian smearing of 0.1 eV and the PBE PAW datasets Al and Y_sv. The runs have no spin, and no moments were tried. A periodic cell conducts perfectly by itself, so each one's conductivity, as a mean over directions, was summed with an added scattering rate η of 0.1 to 0.5 eV (a Lorentzian's half width), and fitted to 1/(ρ + aη) + cη. The result is the cells' mean ρ, and the extrapolation is our own. The atoms are at rest, so it leaves out phonons, as well as grain boundaries, surfaces, spin–orbit coupling and localisation beyond the cell.", "structures found by": "Three supercells of different shapes each had 68 Y and 136 Al sites. In each, 12 random Y atoms were taken out. Each cell was shaken and relaxed on the learned potential PET-MAD, and PBEsol then relaxed its atoms and its cell. The disorder is frozen in, and wasn't annealed. We didn't calculate whether the crystal would hold so much, or would hold it in this form, so a real film may instead have other defects, clusters or a second phase.", "our tests": "We compared about 680 of our results with about 3 defects for each 100 sites, in PBEsol, with the dilute limit by another method and program, which they needn't match exactly. In hosts with ample carriers, about 530 defects with no spin gave a median of 0.99 times that limit, with four fifths between 0.78 and 1.22 times, and all between 0.3 and 2.5. Another 70 weak scatterers, whose limit is under 5 µΩ·cm, gave 0.8 to 2.3 times, and 34 that were run with spin 0.2 to 1.9. In semimetals and other hosts with few carriers, 46 gave 0.1 to 3.3 times. That leaves out the cases that we call unresolved and ten whose guests lay in another place, and no larger amount was compared. The functionals share these errors, so their spread is no bound on them.", "lab check": "This method narrowly passed its lab check on crystals. r²SCAN (or PBEsol, for three with moments) was off by a factor of 1.32 on average, where our limit for passing is 1.35, against the measured residual resistivities of 21 crystals with 2 to 26% of vacancies or solutes. It gave 0.6 to 1.3 times the measured value, but 3.5 times for one nitride whose perfect crystal is unstable. It put in the right order all ten pairs that differ only in amount, and whose measured values differ by over 20%. None had interstitials or exchanged atoms, and none was of NiAl, TiN, Ru, Mo, Rh or Ir.", "doubts": ["Some of these results are doubtful; see the notes after them."], "results": {"r²SCAN": {"the residual resistivity, in µΩ·cm": 104, "the same from each cell alone, µΩ·cm": [102, 109, 100], "the same from η of 0.2 to 0.6 eV, µΩ·cm": 109, "the same for the perfect crystal, which should give zero, µΩ·cm": 9.0, "states at the Fermi level, per eV and atom": 0.46, "the perfect crystal's states there": 0.59}, "PBEsol": {"the residual resistivity, in µΩ·cm": 106, "the same from each cell alone, µΩ·cm": [103, 110, 104], "the same from η of 0.2 to 0.6 eV, µΩ·cm": 111, "the same for the perfect crystal, which should give zero, µΩ·cm": 10.8, "states at the Fermi level, per eV and atom": 0.51, "the perfect crystal's states there": 0.71}, "LDA": {"the residual resistivity, in µΩ·cm": 106, "the same from each cell alone, µΩ·cm": [103, 110, 105], "the same from η of 0.2 to 0.6 eV, µΩ·cm": 112, "the same for the perfect crystal, which should give zero, µΩ·cm": 11.0, "states at the Fermi level, per eV and atom": 0.51, "the perfect crystal's states there": 0.73}}, "the methods' range, as % of their mean": 2, "the resistivity over the number of defects for each 100 of all the sites, µΩ·cm": {"r²SCAN": 18, "PBEsol": 18, "LDA": 18}, "each element's rough share of the states at the Fermi level within the atoms' spheres, in r²SCAN, %": {"Y": 77, "Al": 23}, "the relaxed cells, in PBEsol": {"density, g/cm³": 3.61, "the perfect crystal's density, g/cm³": 3.98, "swelling over the perfect crystal with as many sites, % by volume (unsure by 0.5 points or more)": -1.9, "the largest principal strain of any cell against the perfect crystal, at equal volumes, % (unsure by up to 2 points)": 0.3, "rms move of the atoms from their sites, Å": 0.09, "shortest and typical distance from an atom of the first element to the nearest of the second, Å": {"Y–Y": [3.32, 3.4], "Y–Al": [3.07, 3.14], "Al–Al": [2.66, 2.72]}}, "the first cell": {"vectors, Å": [[3.881, -11.639, 7.762], [-11.659, -7.768, -3.885], [7.749, -7.751, -15.504]], "atoms, Å": [["Al", 2.89, -10.68, -12.58], ["Al", 2.9, -12.69, -10.66], ["Al", 4.78, -12.67, -12.56], ["Al", 4.82, -10.7, -10.68], ["Al", -4.88, -14.61, -16.48], ["Al", 6.76, -8.77, -10.69], ["Al", -2.95, -16.5, -16.5], ["Al", -2.95, -14.58, -14.56], ["Al", 2.93, -14.54, -8.71], ["Al", 2.97, -16.42, -6.71], ["Al", 4.9, -16.43, -8.69], ["Al", 4.91, -14.55, -6.74], ["Al", 6.79, -10.68, -8.72], ["Al", 6.85, -12.62, -6.75], ["Al", -2.89, -20.38, -12.56], ["Al", -2.88, -18.51, -10.63], ["Al", -1.03, -14.58, -12.67], ["Al", -0.99, -16.55, -10.7], ["Al", 0.87, -16.45, -12.68], ["Al", 0.91, -14.59, -10.68], ["Al", 2.96, -18.4, -4.85], ["Al", -0.95, -8.75, -10.61], ["Al", 0.98, -8.7, -12.6], ["Al", 4.86, -18.47, -2.89], ["Al", 6.84, -14.59, -4.83], ["Al", 6.84, -16.59, -2.92], ["Al", 8.77, -16.56, -4.82], ["Al", -2.86, -22.41, -6.81], ["Al", -1.0, -18.51, -8.68], ["Al", -0.98, -20.45, -6.79], ["Al", 0.95, -20.42, -8.67], ["Al", 0.97, -18.46, -6.73], ["Al", -1.02, -10.71, -8.68], ["Al", -0.98, -12.66, -6.82], ["Al", 0.9, -12.71, -8.73], ["Al", 0.91, -10.66, -6.77], ["Al", 2.91, -6.83, -8.74], ["Al", 2.88, -8.7, -6.77], ["Al", 4.78, -8.77, -8.76], ["Al", 4.78, -6.77, -6.76], ["Al", -0.99, -22.39, -4.87], ["Al", -4.9, -12.57, -10.65], ["Al", -2.94, -12.59, -12.63], ["Al", -2.95, -10.72, -10.61], ["Al", -0.96, -14.56, -4.89], ["Al", -1.01, -16.42, -2.91], ["Al", 1.02, -16.41, -4.89], ["Al", 0.97, -14.54, -2.94], ["Al", 2.9, -10.6, -4.84], ["Al", 2.87, -12.57, -2.96], ["Al", 4.88, -12.58, -4.84], ["Al", 4.85, -10.59, -2.96], ["Al", -4.84, -14.58, -8.79], ["Al", -4.82, -16.55, -6.85], ["Al", -2.86, -16.57, -8.71], ["Al", -2.83, -14.62, -6.87], ["Al", 2.86, -14.59, -0.96], ["Al", 2.88, -16.52, 0.97], ["Al", 4.81, -16.56, -0.95], ["Al", 4.81, -14.57, 1.0], ["Al", -4.83, -18.37, -4.85], ["Al", -4.84, -20.34, -2.89], ["Al", -2.93, -20.39, -4.85], ["Al", -2.95, -18.38, -2.9], ["Al", -0.99, -6.79, -4.84], ["Al", -0.98, -8.72, -2.89], ["Al", 0.96, -8.7, -4.83], ["Al", 0.97, -6.78, -2.9], ["Al", -8.77, -10.63, -8.76], ["Al", 2.85, -4.78, -2.93], ["Al", -6.86, -12.55, -8.79], ["Al", -6.85, -10.61, -6.84], ["Al", -1.01, -18.4, -0.95], ["Al", -4.88, -8.74, -6.81], ["Al", -2.92, -8.77, -8.69], ["Al", -2.93, -6.79, -6.8], ["Al", -1.0, -10.66, -0.95], ["Al", -1.0, -12.6, 0.97], ["Al", 0.97, -12.6, -0.98], ["Al", 0.97, -10.65, 0.98], ["Al", 2.86, -6.79, -0.92], ["Al", 2.89, -8.71, 1.01], ["Al", -6.83, -16.52, -4.84], ["Al", -6.86, -14.55, -2.86], ["Al", -4.85, -10.64, -4.84], ["Al", -4.86, -12.58, -2.88], ["Al", -2.88, -12.59, -4.85], ["Al", -2.93, -10.66, -2.88], ["Al", -1.01, -14.55, 2.92], ["Al", -4.89, -4.82, -2.89], ["Al", -2.95, -4.85, -4.85], ["Al", 0.94, -14.54, 4.86], ["Al", 2.92, -10.65, 2.92], ["Al", 2.88, -12.61, 4.82], ["Al", 4.84, -12.58, 2.89], ["Al", -6.78, -18.39, 0.92], ["Al", -4.86, -14.55, -1.02], ["Al", -4.84, -16.5, 0.94], ["Al", -2.93, -16.46, -0.99], ["Al", -2.91, -14.57, 0.96], ["Al", -4.89, -6.75, -0.94], ["Al", 2.84, -16.46, -14.52], ["Al", -2.96, -8.73, -0.94], ["Al", -2.96, -6.79, 1.0], ["Al", -0.99, -2.91, -0.96], ["Al", -0.99, -4.85, 0.98], ["Al", 0.96, -4.83, -0.95], ["Al", 1.01, -2.9, 0.93], ["Al", -4.84, -18.41, 2.88], ["Al", -8.73, -8.75, -2.95], ["Al", -6.82, -8.73, -4.87], ["Al", -6.81, -6.77, -2.93], ["Al", 2.91, -18.39, -12.6], ["Al", 2.92, -20.37, -10.63], ["Al", -2.9, -12.6, 2.93], ["Al", 4.87, -18.41, -10.66], ["Al", 6.73, -14.56, -12.58], ["Al", 6.78, -16.45, -10.63], ["Al", 0.98, -8.7, 2.94], ["Al", 8.76, -14.58, -10.6], ["Al", -8.75, -10.62, -1.0], ["Al", -0.99, -20.33, -14.5], ["Al", -6.86, -12.58, -1.01], ["Al", 0.87, -18.34, -14.56], ["Al", 6.78, -18.4, -8.71], ["Al", 6.74, -20.31, -6.8], ["Al", 8.69, -20.35, -8.74], ["Al", 8.72, -18.43, -6.78], ["Al", -1.0, -22.33, -12.55], ["Al", -0.99, -24.28, -10.64], ["Al", -6.81, -16.52, 2.93], ["Al", 0.94, -22.3, -10.62], ["Al", 2.92, -22.24, -8.68], ["Al", -0.98, -12.56, -14.52], ["Al", 0.99, -12.53, -16.44], ["Al", 0.97, -10.59, -14.55], ["Y", 1.8, -13.48, -13.48], ["Y", -0.16, -15.37, -15.62], ["Y", 3.95, -11.51, -15.37], ["Y", 0.13, -19.39, -11.64], ["Y", 5.82, -13.46, -9.68], ["Y", 3.74, -15.59, -11.49], ["Y", -2.08, -17.48, -13.57], ["Y", 1.94, -21.32, -5.65], ["Y", 0.11, -23.42, -7.79], ["Y", 5.84, -17.44, -5.79], ["Y", 3.76, -19.25, -7.81], ["Y", -1.9, -21.39, -9.66], ["Y", 7.77, -15.5, -7.75], ["Y", -1.98, -13.65, -9.86], ["Y", 1.91, -9.93, -9.69], ["Y", -5.77, -13.71, -13.47], ["Y", 3.95, -7.91, -11.7], ["Y", -1.84, -17.58, -5.72], ["Y", -3.98, -19.53, -7.66], ["Y", 2.07, -13.47, -5.91], ["Y", 0.13, -15.66, -7.88], ["Y", 5.83, -9.68, -5.95], ["Y", 1.83, -17.54, -2.05], ["Y", 4.01, -15.39, -3.75], ["Y", -1.99, -9.71, -5.79], ["Y", -4.0, -11.77, -7.69], ["Y", 1.92, -5.78, -5.8], ["Y", -0.02, -7.81, -7.77], ["Y", -5.77, -9.6, -9.8], ["Y", 7.65, -15.4, -0.12], ["Y", -1.99, -13.55, -1.94], ["Y", -3.98, -15.4, -4.03], ["Y", 1.96, -9.68, -1.92], ["Y", 0.0, -11.62, -3.89], ["Y", 4.0, -7.63, -3.79], ["Y", -1.98, -17.42, 1.96], ["Y", -3.89, -19.38, -0.03], ["Y", 1.94, -13.57, 1.9], ["Y", -0.01, -15.54, -0.02], ["Y", -5.85, -17.42, -1.98], ["Y", 4.0, -11.77, -0.14], ["Y", -5.86, -9.7, -1.95], ["Y", -7.68, -11.75, -4.02], ["Y", -1.99, -5.81, -1.93], ["Y", -3.9, -7.75, -3.86], ["Y", -9.82, -9.59, -5.74], ["Y", -0.04, -3.85, -3.86], ["Y", -7.7, -15.41, 0.11], ["Y", -2.0, -9.7, 1.96], ["Y", -4.03, -11.74, 0.11], ["Y", 1.84, -5.71, 2.07], ["Y", -0.03, -7.75, 0.03], ["Y", 5.78, -21.3, -9.69], ["Y", -4.05, -15.52, 3.88], ["Y", 9.82, -17.54, -9.57], ["Y", 0.02, -11.61, 3.88]]}, "notes_on_the_results": {"doubts": ["The perfect crystal should give zero, but gives 11 µΩ·cm in PBEsol and 11 µΩ·cm in LDA, as the fit can take low transitions between a crystal's own bands for scattering. This value may be too high by about as much."]}, "run_times": ["relaxations with the learned potential PET-MAD, and not DFT, 4 runs (192 to 204 atoms): 27 to 44 s each on 4 vCPUs (AMD EPYC).", "PBEsol relaxation, in VASP, 4 runs (192 to 204 atoms): 1,284 to 3,691 s each on 32 vCPUs (AMD EPYC).", "r²SCAN single point with optical matrix elements, in VASP, 6 runs (192 to 204 atoms): 2,313 to 5,333 s each on 32 vCPUs (AMD EPYC, Intel Xeon).", "PBEsol single point with optical matrix elements, in VASP, 6 runs (192 to 204 atoms): 1,279 to 2,673 s each on 32 vCPUs (AMD EPYC, Intel Xeon).", "LDA single point with optical matrix elements, in VASP, 6 runs (192 to 204 atoms): 1,243 to 3,233 s each on 32 vCPUs (AMD EPYC, Intel Xeon)."]}